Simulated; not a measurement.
{"formula": "Ba3Mo2O9", "space_group": "R-3c", "property": "Seebeck coefficient against doping and temperature", "of": {"carriers": "holes"}, "method": {"name": "Boltzmann equation at a constant relaxation time, on HSE06's bands with spin–orbit coupling, as our own script fitted them to its levels and r²SCAN's", "program": "The DFT code and BoltzTraP2 26.3.1", "known_error": "In our only tests with gaps over 1 eV in r²SCAN, on three oxides and TiCoSb, whose gaps reach 2.2 eV, it fell short of all 14 measured coefficients, typically by a third."}, "notes": ["BoltzTraP2 interpolated the bands from 38 k-points that symmetry leaves distinct, and misses further points near the edges by about 3 meV.", "Each mass is that of one parabolic band with as many holes and the same conductivity or Seebeck coefficient.", "The values without an axis are for grains of all orientations side by side.", "While one sign of carrier conducts, the coefficient depends on how the relaxation time changes with energy, and not on its length. The second set of values has scattering in proportion to the density of states, which in doped crystals missed measurements by more, nearly always falling short, and sometimes had the wrong sign.", "Doping only moves the Fermi level in the static crystal's bands, which is crude at 10²¹ per cm³. Phonon drag and polarons are left out, and whether the crystal can be so doped or so heated isn't calculated.", "The remaining notes are on the crystal's structure and ground state.", "In a wide-gap oxide of Ti, V, Nb, Ta, Mo or W, the gap in r²SCAN is typically 0 to 15% below the measured edge of absorption, by our tests."], "caution": "Some of these results are doubtful; see the notes after them.", "values": {"net_doping_per_cm3": [1e+18, 1e+19, 1e+20, 1e+21], "seebeck_coefficient_microvolt_per_K": {"300 K": [702, 504, 305, 109], "600 K": [764, 565, 367, 170], "900 K": [806, 608, 410, 212]}, "seebeck_coefficient_with_scattering_by_density_of_states_microvolt_per_K": {"300 K": [666, 468, 269, 71], "600 K": [729, 531, 332, 133], "900 K": [776, 577, 379, 181]}, "seebeck_coefficient_by_axis_microvolt_per_K": {"a": {"300 K": [709, 511, 313, 119], "600 K": [772, 574, 375, 178], "900 K": [812, 613, 415, 217]}, "c": {"300 K": [695, 496, 298, 98], "600 K": [754, 556, 357, 160], "900 K": [799, 601, 403, 206]}}, "conductivity_over_relaxation_time_1e18_per_ohm_m_s": {"300 K": [0.0046, 0.045, 0.45, 3.8], "600 K": [0.0026, 0.026, 0.25, 2.2], "900 K": [0.0015, 0.015, 0.15, 1.4]}, "conductivity_over_relaxation_time_by_axis_1e18_per_ohm_m_s": {"a": {"300 K": [0.0034, 0.034, 0.34, 3.0], "600 K": [0.0021, 0.021, 0.21, 1.8], "900 K": [0.0013, 0.013, 0.13, 1.1]}, "c": {"300 K": [0.0068, 0.068, 0.67, 5.5], "600 K": [0.0036, 0.036, 0.35, 2.9], "900 K": [0.0021, 0.02, 0.2, 1.8]}}, "fermi_level_below_the_valence_band_top_eV": {"300 K": [-0.16, -0.1, -0.04, 0.04], "600 K": [-0.37, -0.26, -0.14, -0.01], "900 K": [-0.62, -0.44, -0.26, -0.07]}, "conductivity_mass_in_electron_masses": {"300 K": [6.2, 6.2, 6.3, 7.3], "600 K": [11, 11, 11, 13], "900 K": [18, 18, 19, 21]}, "seebeck_mass_in_electron_masses": {"300 K": [5.0, 5.0, 4.9, 4.0], "600 K": [4.1, 4.1, 4.0, 3.7], "900 K": [3.8, 3.8, 3.7, 3.6]}, "highest_power_factor_over_relaxation_time_1e10_W_per_m_K2_s": {"300 K": 6.0, "600 K": 6.4, "900 K": 6.1}, "doping_at_that_power_factor_per_cm3": {"300 K": 4e+20, "600 K": 7e+20, "900 K": 1e+21}, "seebeck_coefficient_at_that_power_factor_microvolt_per_K": {"300 K": 183, "600 K": 196, "900 K": 212}, "gap_of_these_bands_eV": 4.21}, "structure": {"cell": {"a": 10.131, "c": 13.934}, "sites": [["Ba", "18e", 0.327, 0, 0.25], ["Mo", "12c", 0, 0, 0.1441], ["O", "18e", 0.8537, 0, 0.25], ["O", "36f", 0.0004, 0.161, 0.4102]], "relaxed_in": "r²SCAN", "starting_structure": "a calculated one from the Alexandria database"}, "ground_state": {"method": "r²SCAN", "program": "dft", "energy_above_hull_meV_per_atom": 8, "magnetic_order": "none"}, "notes_on_the_results": {"notes": ["The holes are so heavy that they may hop rather than move in bands, which the calculation assumes.", "The bands are r²SCAN's, corrected by a fit to HSE06's own levels at 36 k-points. Near the edges the fit misses a point that is left out of it by about 6 meV, on average.", "The bands have a gap of 4.21 eV, against a gap of 3.12 eV in r²SCAN with spin–orbit coupling.", "Within 0.3 eV of their top, the valence bands have maxima at Γ (one valley), at the zone-boundary point k = (0.5, 0, 0.5) (3 valleys, 0.12 eV lower), at Γ (one valley, 0.15 eV lower), at the zone-boundary point k = (0, 0.5, 1) (one valley, 0.19 eV lower) and further off at other points. Here k is in the reciprocal axes of the conventional cell. Valleys with a barrier of under 15 meV between them count as one.", "The highest power factor is sought among the dopings of 10¹⁷ to 10²¹ per cm³ that give the coefficient the carriers' own sign, and leave the Fermi level within 0.5 eV of the gap. At 900 K it is still rising at one of those limits."]}, "run_times": {"this_property": ["r²SCAN+SOC single point with band energies, 3 runs (28 atoms, 3×3×3 k-mesh): from 14 s (bands at 6 k-points) to 66 s (bands at 54 k-points) on 16 vCPUs (AMD EPYC), summing to 1.7 min.", "Gaussian-process model of a hybrid's correction to the bands, 3 runs: 1 to 3 s each on 4 vCPUs (AMD EPYC), summing to 6 s.", "HSE06+SOC single point with band energies, 5 runs (28 atoms, 3×3×3 k-mesh, bands at 6 k-points, light settings): 4.8 to 6.1 min each on 16 vCPUs (AMD EPYC), summing to 28 min.", "BoltzTraP2, band interpolation and Boltzmann transport (28 atoms, 26 bands, 38 irreducible k-points): 6 s on 4 vCPUs (AMD EPYC).", "BoltzTraP2, band interpolation and search for valleys (28 atoms, 26 bands, 38 irreducible k-points): 2 s on 4 vCPUs (AMD EPYC).", "Together these used 7.9 vCPU-hours."]}}